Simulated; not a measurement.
{"formula": "BaCa2O3", "space_group": "P-3m1", "property": "elastic stiffness", "method": {"name": "r²SCAN, from the stresses under strains of about 1% with the atoms relaxed, at 0 K", "program": "dft", "known_error": "In our tests of r²SCAN on semiconductors and insulators without moments, the bulk modulus was typically 6% from the measured one (167 crystals), and the shear modulus 4%, mostly too high (57)."}, "notes": ["The constants are the independent ones, in Voigt's notation, with x along a and y in the plane of a and b.", "The first three moduli are a polycrystal's, as Hill's means of Reuss's and Voigt's bounds, and they give the sound speeds and the Debye temperature. The hydrostatic bulk modulus is a single crystal's, in the limit of zero pressure. The minimum conductivity is Cahill's estimate of what vibrations alone would carry in the same solid fully disordered, at high temperature, and isn't the crystal's.", "An elastically stable crystal can still have unstable vibrations.", "The remaining notes are on the crystal's structure and ground state.", "The gap in r²SCAN is typically 20 to 30% too narrow, by our tests."], "values": {"bulk_modulus_GPa": 97.7, "shear_modulus_GPa": 58.4, "young_modulus_GPa": 146, "poisson_ratio": 0.25, "elastically_stable": true, "elastic_constants_GPa": {"C11": 167, "C12": 59.5, "C13": 59.0, "C33": 191, "C44": 61.5, "C14": 2.3}, "density_g_per_cm3": 4.58, "hydrostatic_bulk_modulus_GPa": 97.5, "bulk_modulus_bounds_GPa": [97.5, 97.9], "shear_modulus_bounds_GPa": [58.2, 58.6], "universal_anisotropy_index": 0.04, "bulk_over_shear_modulus": 1.67, "young_moduli_along_x_y_z_GPa": [138, 138, 161], "linear_compressibilities_along_x_y_z_per_TPa": [3.63, 3.63, 2.99], "longitudinal_sound_speed_km_per_s": 6.19, "transverse_sound_speed_km_per_s": 3.57, "mean_sound_speed_km_per_s": 3.96, "debye_temperature_K": 468, "minimum_lattice_thermal_conductivity_W_per_m_K": 1.2}, "structure": {"cell": {"a": 3.546, "c": 8.839}, "sites": [["Ba", "1a", 0, 0, 0], ["Ca", "2d", "1/3", "2/3", 0.3474], ["O", "1b", 0, 0, 0.5], ["O", "2d", "1/3", "2/3", 0.8047]], "relaxed_in": "r²SCAN", "starting_structure": "a calculated one from the Open Quantum Materials Database"}, "ground_state": {"method": "r²SCAN", "program": "dft", "energy_above_hull_meV_per_atom": 88, "magnetic_order": "none"}, "run_times": {"this_property": ["r²SCAN relaxation in a fixed cell for the elastic constants, 4 runs (6 atoms, 243 k-points): from 9 s (3 steps) to 24 s (4 steps) on 4 vCPUs (Intel Xeon), summing to 61 s."]}}